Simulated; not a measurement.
{"property": "capture of carriers at a defect's level", "host": "4H-SiC", "formula": "SiC", "space_group": "P6_3mc", "defect": "Fe on a site of Si", "symbol": "Fe_Si", "level": "(0/-1)", "lies_on": "the hexagonal site of Si", "series": ["Capture at the levels of Fe_Si in 4H-SiC", "Capture at the (0/-1) level of Fe_Si in 4H-SiC, alone and with a neighbouring defect", "Capture at the (0/-1) level of defects on a site of Si in 4H-SiC", "Capture at the (0/-1) level of Fe on a group-IV site, in several hosts"], "method": "Every value is calculated by DFT, and not measured, in our plane-wave PAW DFT code. Each is under its method's name: the screened hybrid HSE06; DD-r²SCAN, which is r²SCAN with a share of 1/ε∞ = 0.151 of unscreened exact exchange; the middle-range hybrid HISS; or plain r²SCAN, whose gap is too narrow. The cell has 160 sites, on r²SCAN's lattice, with a shifted 2×2×2 k-mesh and smooth cutoffs centred on 390 eV (HSE06 and HISS) and 510 eV (DD-r²SCAN and r²SCAN). Each charge's start came from a search of many sites, shapes and spins in r²SCAN and HSE06. HSE06 relaxed those starts. To find two states that a downhill path joins, one charge's structure is then given the other charge and relaxed. Each method relaxed both states at those spins, and followed each along the line through the minima, with closed shells kept unpolarised. Lower electronic states were searched for at both minima's structures, and not at the other points. The points take a looser SCF tolerance than the default, which moved a test's energy by under 0.2 meV. Where the carrier leaves its orbital on the defect, the difference of the two curves is extended as a straight line. Levels have Kumagai and Oba's correction (Phys. Rev. B 89, 195205), and count from that method's own band edges. The ions beyond the cell are added, as a second vibration that a point charge displaces, to the relaxation energies, Huang–Rhys factors, light, barriers and cross-sections. Cross-sections follow Alkauskas, Yan and Van de Walle (Phys. Rev. B 90, 075202), on each method's anharmonic curves. All take HSE06's electron–phonon coupling with the bands within 26 meV of the edge, uncorrected for the cell's charge, and a point charge's Sommerfeld factor at HSE06's harmonic mean mass. That analysis is by our own code. There is no spin–orbit coupling, dispersion term, vibrational entropy or narrowing of the gap by vibrations.", "lab_check": {"result": "This kind missed most of the marks that were set before it was compared with measurements. Only its levels passed. The figures are HSE06's, mostly for Si, Ge and GaN, and no gate oxide or silicon nitride was checked.", "levels": "Passed in HSE06 and DD-r²SCAN, and missed in the other two. 55 of 57 were found, and missed by 0.13 eV on average (10% of the gap), and by up to 0.67. DD-r²SCAN's missed by 0.13, HISS's by 0.18 and r²SCAN's by 0.28. Differences within a host missed by 0.14 eV, which is 90% of their mean size, though those over 0.2 eV had the right sign in 93% of pairs. The only three in oxides (Ga₂O₃ and ZnO) were all about 0.4 eV too shallow (34 to 71% of their depth). HSE06's gaps of GaN and AlN are 8% too narrow, and the other hybrids' 5 to 16% too wide. Oxides' gaps may be further off.", "relaxation_energies": "Missed. 20 were too large by 0.17 eV on average (53% of the measured mean), as an offset and not a factor, and the other hybrids' were larger still. In GaN about 0.07 eV of that comes from how the measured ones are defined. Changes within a host were good to 28%, and those over 0.1 eV had the right sign in 96% of pairs. Ten phonon energies were 37% too low, largely as they leave out the ions beyond the cell.", "light": "Missed. All 16 energies were too low, by 0.45 eV on average (17%; DD-r²SCAN's missed by 12% and HISS's by 11%) and by up to 1.3 in ZnO, though changes over 0.2 eV within a host all had the right sign. Ten widths in GaN were within 11% on average, but their order was unreliable.", "cross_sections": "Missed badly. 30 of 44 got a value. The 16 that release under three times their relaxation energy were off by a median factor of 10, and by up to 10⁵. The other 14 were off by a median factor of about 6,000, and by up to 10¹⁰ or more, nearly all too low, as were all 7 at attractive centres.", "barriers": "Missed. The cross-sections' own had a value for only 11, which missed by 0.02 eV on average, or as much as their size. Of the 16 classical barriers on the curves, 8 were under 0.1 eV, and the rest were 0.12 to 2.3 eV. So a high barrier or a small cross-section here doesn't show that the real capture is slow."}, "known_error": "A random sample, of 69 levels of 25 defects, was repeated in HSE06 in a cell about twice as large, at one k-point. In gaps over 2 eV the levels moved by 0.3% of the gap on average, the relaxation energies by 1.5% of their mean and the barriers by 5% of theirs. In narrower gaps those were 1.3%, 7% and 27%, the last mostly in a few cases. Cross-sections typically moved under twofold, but at worst by over 10⁵ (in Ge). By the later, fuller set of those repeats, about one in nine distances between the minima, and one in seven Huang–Rhys factors, moved by 10% or more. Searching 26 crossings in all coordinates changed their barriers by about 20% of their mean, and lowered 5 by over 0.1 eV. In a small cell, VASP's HSE06 repeated 172 sums of the two relaxation energies to 0.3% of their mean in the wider gaps, and to 0.5% in the narrower. In one more it ended in another electronic state, and was 55% higher. A barrier that rests on an extended curve is rough. Searching 47 defects again, with three times the random moves, found a state that was over 0.1 eV lower at 5 of their 154 stable charges (3%), all in oxides.", "definitions": "Q is the mass-weighted distance along the straight line from the higher charge's minimum (x = 0) to the lower's (x = 1). A charge's relaxation energy is its energy at the other's structure above its own minimum. Its phonon energy is from the cell's curvature along Q about that minimum, and its Huang–Rhys factor counts the phonons in its relaxation. A barrier on the curves is the least classical energy at which the two states meet, with the carrier at its band's edge. Tunnelling or a crossing off the line can make a real activation energy far lower, and a repulsive centre's field adds to it. Marcus's is (released − λ)²/4λ, for the mean relaxation energy λ, where the two are within twofold. A capture is inverted if it releases more than the final charge's relaxation energy. Light's energies are vertical ones, between the level and that band's edge. They're given where they lie in the gap and both charges keep the carrier on the defect, and don't show that it glows. A width is at half height, for a Gaussian. It takes one vibration along the line for all those in the cell, and so is narrower than they would give wherever soft and stiff ones both take part. A cross-section is for direct capture by many phonons alone, into one final structure, and is the coefficient over √(3kT/m), with the density-of-states mass. It leaves out capture through excited or hydrogen-like states, other vibrations, Auger capture and light, so a real one can be far larger. The carrier is taken to be in its band, though many oxides trap holes by themselves. A host's atom between the sites, with an empty site beside it, has sometimes just swung aside by about 1 Å, with its bonds whole. A small v is a vacancy.", "band_gap_eV": {"HSE06": 3.14, "DD-r²SCAN": 3.5, "HISS": 3.68, "r²SCAN": 2.61}, "level_above_valence_band_eV": {"HSE06": 0.89, "DD-r²SCAN": 1.03, "HISS": 1.0, "r²SCAN": 0.84}, "distance_between_the_minima_u½Å": {"HSE06": 0.64, "DD-r²SCAN": 0.62, "HISS": 0.65, "r²SCAN": 0.7}, "longest_move_of_an_atom_Å": {"HSE06": 0.05, "DD-r²SCAN": 0.05, "HISS": 0.06, "r²SCAN": 0.06}, "part_of_each_relaxation_energy_from_ions_beyond_the_cell_eV": 0.09, "states": [{"charge": 0, "net_spin_μB": 4, "structure_in_HSE06": "One Fe lies on a 4-fold site of Si, with 4 C at 1.97 to 1.98 Å.", "relaxation_energy_eV": {"HSE06": 0.28, "DD-r²SCAN": 0.28, "HISS": 0.31, "r²SCAN": 0.26}, "phonon_energy_meV": {"HSE06": 62, "DD-r²SCAN": 64, "HISS": 66, "r²SCAN": 56}, "Huang_Rhys_factor": {"HSE06": 3.8, "DD-r²SCAN": 3.7, "HISS": 4.1, "r²SCAN": 3.8}}, {"charge": -1, "net_spin_μB": 5, "structure_in_HSE06": "One Fe lies on a 4-fold site of Si, with 4 C at 2.00 to 2.01 Å.", "relaxation_energy_eV": {"HSE06": 0.3, "DD-r²SCAN": 0.3, "HISS": 0.33, "r²SCAN": 0.3}, "phonon_energy_meV": {"HSE06": 67, "DD-r²SCAN": 68, "HISS": 70, "r²SCAN": 61}, "Huang_Rhys_factor": {"HSE06": 3.9, "DD-r²SCAN": 3.8, "HISS": 4.2, "r²SCAN": 4.2}}], "electron_capture": {"reaction": "Fe_Si(0) + e⁻ → Fe_Si(-1)", "centre": "neutral", "energy_released_eV": {"HSE06": 2.26, "DD-r²SCAN": 2.47, "HISS": 2.68, "r²SCAN": 1.77}, "barrier_on_the_curves_eV": {"HSE06": "over 2.5", "DD-r²SCAN": "over 2.5", "HISS": "over 2.5"}, "Marcus's_barrier_eV": {"HSE06": "over 2.5", "DD-r²SCAN": "over 2.5", "HISS": "over 2.5", "r²SCAN": 1.95}, "emitted_light_eV": {"HSE06": 1.96, "DD-r²SCAN": 2.17, "HISS": 2.35, "r²SCAN": 1.46}, "its_width_at_0_K_eV": {"HSE06": 0.37, "DD-r²SCAN": 0.37, "HISS": 0.39, "r²SCAN": 0.37}, "absorbed_light_that_frees_the_carrier_eV": {"HSE06": 2.53, "DD-r²SCAN": 2.75, "HISS": 2.99, "r²SCAN": 2.03}, "doubts_on_the_cross_section": "In HSE06 the capture releases over three times its relaxation energy, where one vibration gives far too little, and other routes usually take over.", "direct_multiphonon_cross_section_at_300_K_cm²": {"HSE06": "under 1e-24", "DD-r²SCAN": "under 1e-24", "HISS": "under 1e-24", "r²SCAN": 3.4e-24}, "in_HSE06": {"coupling_eV_per_u½Å": 0.0091, "coupling_taken_at": "Fe_Si(-1)", "Sommerfeld_factor_at_300_K": 1.0}}, "hole_capture": {"reaction": "Fe_Si(-1) + h⁺ → Fe_Si(0)", "centre": "attractive", "energy_released_eV": {"HSE06": 0.89, "DD-r²SCAN": 1.03, "HISS": 1.0, "r²SCAN": 0.84}, "barrier_rests_on_an_extended_curve_in": "HSE06, DD-r²SCAN, HISS and r²SCAN", "Marcus's_barrier_eV": {"HSE06": 0.31, "DD-r²SCAN": 0.48, "HISS": 0.36, "r²SCAN": 0.28}, "emitted_light_eV": {"HSE06": 0.61, "DD-r²SCAN": 0.75, "HISS": 0.69, "r²SCAN": 0.58}, "its_width_at_0_K_eV": {"HSE06": 0.35, "DD-r²SCAN": 0.35, "HISS": 0.37, "r²SCAN": 0.3}, "absorbed_light_that_frees_the_carrier_eV": {"HSE06": 1.18, "DD-r²SCAN": 1.33, "HISS": 1.33, "r²SCAN": 1.15}, "doubts_on_the_cross_section": "In HSE06 the capture releases over three times its relaxation energy, where one vibration gives far too little, and other routes usually take over. An attractive centre often captures much faster through its hydrogen-like states.", "direct_multiphonon_cross_section_at_300_K_cm²": {"HSE06": 2e-15, "DD-r²SCAN": 3.2e-16, "HISS": 1.1e-15, "r²SCAN": 1.3e-15}, "its_range_among_the_hybrids_in_decades": 0.8, "in_HSE06": {"coupling_eV_per_u½Å": 0.077, "coupling_taken_at": "Fe_Si(0)", "Sommerfeld_factor_at_300_K": 13.0, "coefficient_at_300_K_cm³_per_s": 1.8e-08, "cross_section_cm²": {"150 K": 3.2e-15, "450 K": 2e-15}, "its_activation_energy_near_300_K_eV": -0.01}}, "agreement_between_methods": {"the_level_lies": {"in the gap's lower half": "HSE06, DD-r²SCAN, HISS and r²SCAN"}, "the_lower_barrier_on_the_curves_is": {"the hole's": "HSE06, DD-r²SCAN, HISS and r²SCAN"}, "the_electron's_capture_is": {"inverted": "HSE06, DD-r²SCAN, HISS and r²SCAN"}, "the_hole's_capture_is": {"inverted": "HSE06, DD-r²SCAN, HISS and r²SCAN"}, "range_of_λ_among_the_hybrids_as_percent_of_its_mean": 11}, "atoms_in_HSE06": {"orbital_that_takes_the_carrier": "By Löwdin's projections at x = 0.5 and one k-point, which can make like atoms differ, it has 38% on C4 (mostly p), 13% on Fe1 (mostly d), 8% on C1 (mostly p) and 7% on C2 (mostly p), and 6% on the half of the atoms that is furthest from the defect.", "bonds_and_near_distances_that_change_most_Å_from_0_to_-1": ["Si3–C4 1.895 → 1.843", "Si4–C4 1.890 → 1.843", "C1–Si1 1.886 → 1.843", "Si2–C2 1.879 → 1.843", "Si5–C4 1.884 → 1.848", "C1–Fe1 1.973 → 2.004"], "columns": "atom | place at x = 0, in Å from the defect's middle | move to x = 1, in Å | moments at x = 0 and 1, in μB | Bader charges likewise", "nearest_atoms": ["Fe1 | 0.00 0.00 0.00 | 0.00 0.01 0.00 | 3.51 3.85 | 1.24 1.28", "C1 | -1.63 -0.89 -0.68 | -0.01 -0.05 0.00 | 0.08 0.12 | -2.52 -2.65", "C2 | 1.63 -0.90 -0.68 | 0.01 -0.04 0.00 | 0.10 0.13 | -2.54 -2.65", "C3 | 0.00 0.01 1.98 | 0.00 0.00 0.03 | 0.13 0.12 | -2.58 -2.64", "C4 | -0.01 1.86 -0.68 | 0.01 0.04 0.01 | -0.14 0.13 | -2.31 -2.65", "Si1 | -1.54 -2.65 0.00 | -0.01 -0.01 -0.01 | 0.01 0.03 | 2.84 2.86", "Si2 | 1.54 -2.65 0.00 | 0.00 0.00 -0.01 | 0.02 0.03 | 2.84 2.86", "Si3 | 1.56 2.67 0.01 | -0.03 0.01 -0.02 | 0.01 0.03 | 2.84 2.86", "Si4 | -1.57 2.67 0.01 | 0.04 0.01 -0.02 | 0.01 0.03 | 2.85 2.86", "Si5 | 0.00 1.78 -2.56 | 0.00 0.02 0.04 | 0.01 0.03 | 2.87 2.87"]}, "curves_in_HSE06": {"columns": "x | Q in u½Å | the cell's energy in eV above its own minimum, of Fe_Si(0) | of Fe_Si(-1). Brackets mark a point that the curve leaves out, as one charge's electrons are changing their state there or before it, and a dash one that wasn't obtained.", "points": ["-3.83 | -2.44 | 2.592 | 4.445", "-2.79 | -1.78 | 1.394 | 2.804", "-1.81 | -1.15 | 0.595 | 1.580", "-0.87 | -0.55 | 0.138 | 0.714", "0.00 | 0.00 | 0.000 | 0.210", "0.25 | 0.16 | 0.012 | 0.119", "0.50 | 0.32 | 0.047 | 0.053", "0.75 | 0.48 | 0.106 | 0.013", "1.00 | 0.64 | 0.188 | 0.000", "1.81 | 1.15 | (0.496) | 0.144", "2.64 | 1.69 | – | 0.609", "3.47 | 2.21 | – | 1.410", "4.33 | 2.76 | – | 2.612"]}, "host_crystal": {"primitive_cell_Å": ["3.0779 0.0000 0.0000", "-1.5390 2.6655 0.0000", "0.0000 0.0000 10.0772"], "supercell_matrix": [[0, 4, 0], [2, -1, -1], [-5, -2, 0]], "nearest_image_Å": 12.3, "means_over_directions_in_r²SCAN": {"optical_permittivity": 6.64, "static_permittivity": 10.0, "mean_longitudinal_optical_phonon_meV": 121}, "masses_of_one_band_and_valley_in_HSE06": {"electron": {"density_of_states": 0.35, "harmonic_mean": 0.34}, "hole": {"density_of_states": 1.6, "harmonic_mean": 0.68}}}, "run_times": ["HSE06 relaxation and search for lower electronic states in our DFT code, 3 runs (160 atoms): 28 to 52 s each on one H100.", "HSE06 in our DFT code: both charges' relaxations, the points of both curves, and the searches for lower electronic states (160 atoms): 296 s on one H100.", "HSE06 relaxation of the perfect supercell, and band edges in the primitive cell, in our DFT code (160 atoms): 12 s on one H200.", "HSE06 electron–phonon couplings with the band edges in our DFT code (160 atoms): 141 s on one H100.", "DD-r²SCAN in our DFT code: both charges' relaxations, the points of both curves, and the searches for lower electronic states (160 atoms): 595 s on one H100.", "DD-r²SCAN relaxation of the perfect supercell, and band edges in the primitive cell, in our DFT code (160 atoms): 15 s on one H200.", "HISS in our DFT code: both charges' relaxations, the points of both curves, and the searches for lower electronic states (160 atoms): 404 s on one H100.", "HISS relaxation of the perfect supercell, and band edges in the primitive cell, in our DFT code (160 atoms): 33 s on one H200.", "r²SCAN in our DFT code: both charges' relaxations, the points of both curves, and the searches for lower electronic states (160 atoms): 2,091 s on 32 vCPUs (AMD EPYC 9755).", "r²SCAN relaxation of the perfect supercell, and band edges in the primitive cell, in our DFT code (160 atoms): 17 s on 32 vCPUs (AMD EPYC)."]}